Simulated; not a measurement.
{"formula": "La2PdO2", "space_group": "I4/mmm", "property": "large polarons", "method": {"name": "r²SCAN, by Fröhlich's model and Feynman's solution of it, from the band masses, the Born charges and the vibrations at Γ", "program": "dft", "known_error": "In our tests on six simple semiconductors and halides, the electrons' coupling lay within 20% of the value that follows from measurements in five (listed by Devreese, arXiv:cond-mat/0004497) and was half of it in CuCl (whose measured phonon we took from memory), and holes, edges of d or f bands and compounds of Pb, Bi or Po weren't tested."}, "notes": ["Masses are in electron masses, at the polar phonons' energy from each band edge, and α is the Fröhlich coupling. The model leaves out short-range forces, which can trap a carrier whatever its α.", "Here k is in the reciprocal vectors of the cell that is given."], "caution": "Some of these results are doubtful; see the notes after them.", "structure": {"cell": {"a": 4, "c": 12.913}, "sites": [["La", "4e", 0, 0, 0.3471], ["Pd", "2a", 0, 0, 0], ["O", "4d", 0, 0.5, 0.25]], "relaxed_in": "r²SCAN", "starting_structure": "a calculated one from the Alexandria database"}, "values": {"electron_frohlich_coupling": null, "electron_polaron_binding_meV": null, "electron_polaron_mass_m_e": null, "hole_frohlich_coupling": null, "hole_polaron_binding_meV": null, "hole_polaron_mass_m_e": null, "mean_longitudinal_polar_phonon_meV": null}, "ground_state": {"method": "r²SCAN", "program": "dft", "energy_above_hull_meV_per_atom": 89, "magnetic_order": "none"}, "notes_on_the_results": {"notes": ["A polar vibration is so soft that the coupling depends on small errors in the forces. The lowest polar one lies at 44 cm⁻¹, and its kinetic energy is 74% Pd and 24% La. Adding (2.5 meV)² to the square of each vibration's energy changes the coupling by more than our limit of 8%.", "ε∞ is 14.42 and ε₀ is 38.5, and 1/ε∞ − 1/ε₀, as a mean over directions, is 0.0459. The longitudinal polar modes that screen most lie between 7 and 63 meV. One mean stands for them only roughly. Of all this, only ε∞ counts as a value.", "Electrons, at the zone-boundary point k = (0.5, 0, 0.5): the conductivity mass is 0.58, and α uses ⟨√m⟩² = 0.77. Summed over the polar modes, α is 1.12, and with a mean phonon of 26 meV the length √(ħ/2mω) is 13.9 Å. The polaron is bound by 28.9 meV, and its mass is 0.76. With the band's anisotropy, the coupling is taken to add to the polaron's mass as α = 1.46 would in a round band. By direction and band, the masses run from about 0.26 to 3.6 or more, so one mass stands for them only roughly. None of these numbers for the electrons counts as a value, since they rest on that soft vibration, and since in r²SCAN another valley at the zone-boundary point k = (0.5, 0.5, 0), or a flat stretch of the band, lies within 0.05 eV of their edge, and the model leaves that out.", "Holes, at the zone-boundary point k = (0.5, 0.5, 0.5): the conductivity mass is 0.22, and α uses ⟨√m⟩² = 0.28. Summed over the polar modes, α is 0.68, and with a mean phonon of 27 meV the length √(ħ/2mω) is 22.9 Å. The polaron is bound by 18.1 meV, and its mass is 0.25. With the band's anisotropy, the coupling is taken to add to the polaron's mass as α = 0.95 would in a round band. By direction and band, the masses run from about 0.13 to 2.5 or more, so one mass stands for them only roughly. At 0.24 Å⁻¹ from this edge the band is still within 0.02 eV of it, where even the heaviest fitted mass would put it 0.09 eV away. So the band is flatter along that way than the model takes it to be, or has another valley there, and these carriers' values are rough. None of these numbers for the holes counts as a value, since they rest on that soft vibration.", "With so narrow a calculated gap, ε∞ and a light band's mass can be far off, and the polarons' values with them.", "The remaining notes are on the crystal's structure and ground state.", "In our tests on compounds of Rh, Ir, Pd, Pt or Au with oxygen or a halogen, so narrow a gap in r²SCAN was typically 45 to 65% narrower than HSE06's, which may itself be too wide."]}, "run_times": {"this_property": ["r²SCAN DFPT Γ-point phonons, permittivity and Born charges with their ground state (5 atoms, 400 k-points, further k-points of its own for the field's response): 36 s on 16 vCPUs (Intel Xeon).", "r²SCAN single point with band energies, 7 runs (5 atoms, 243 k-points): from 12 s (bands at 10 k-points) to 16 s (bands at 105 k-points) on 4 vCPUs (Intel Xeon), summing to 93 s.", "Together these used 16 vCPU-minutes."]}}